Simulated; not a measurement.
{"formula": "BiCu3S3", "space_group": "P2_12_12_1", "property": "the optical frequencies, with the atoms that move in each", "method": {"name": "lattice dynamics at Γ, starting from the crystal as relaxed in LDA", "program": "our DFT code", "run_in": "LDA", "as_run": ["Our DFT code calculated the vibrations at Γ by perturbation theory in LDA, for the relaxed crystal."], "in_general": "The harmonic frequencies at the zone centre of the primitive cell are calculated in the ground state's own method and magnetic order, for a metal or an insulator. They leave out the longitudinal shift, anharmonicity and the rest of the zone, so they can't show that a crystal is stable. Against 15 or more crystals' measurements, r²SCAN's and HSE06's highest frequency was typically 2 or 3% off, more if soft. Our DFT code gives the force constants, or VASP the forces on displaced atoms, from which our own scripts take them. The scripts impose the crystal's symmetry and the acoustic sum rule, and find the modes."}, "notes": ["Our DFT code calculated the vibrations at Γ by perturbation theory in LDA, for the relaxed crystal."], "values": {"lowest_optical_vibration_at_Γ_in_cm⁻¹": 27, "highest_vibration_at_Γ_without_the_longitudinal_shift_in_cm⁻¹": 372}, "structure": {"cell": {"a": 6.206, "b": 7.352, "c": 10.406}, "sites": [["Bi", "4a", 0.1021, 0.1486, 0.2629], ["Cu", "4a", -0.0172, 0.5579, 0.5538], ["Cu", "4a", 0.0064, 0.2147, 0.6058], ["Cu", "4a", 0.1085, 0.3896, 0.9228], ["S", "4a", 0.1194, 0.8112, 0.4277], ["S", "4a", 0.1368, 0.8314, 0.0721], ["S", "4a", 0.1514, 0.5439, 0.7423]], "relaxed_in": "LDA", "starting_structure": "a measured one from the Crystallography Open Database"}, "notes_on_the_results": {"notes": ["Optical vibrations at Γ in cm⁻¹, each with the element that has the largest share of its kinetic energy: 27 (78% Bi), 37 (48% Cu), 38 (69% Cu), 39 (60% Bi), 43 (71% Cu), 47 (65% Bi), 49 (68% Bi), 50 (72% Cu), 52 (57% Bi), 54 (74% Bi), 55 (60% Cu), 57 (75% Cu), 58 (88% Cu), 60 (83% Cu), 61 (55% Cu), 72 (63% Cu), 73 (89% Cu), 75 (53% Cu), 75 (82% Cu), 77 (78% Cu), 77 (76% Cu), 79 (50% Cu), 82 (69% Cu), 83 (69% Bi), 92 (67% Cu), 94 (46% Bi), 98 (69% Cu), 103 (76% Cu), 104 (65% Cu), 105 (74% Cu), 109 (69% Cu), 116 (66% Cu), 117 (88% Cu), 121 (74% Cu), 125 (90% Cu), 137 (71% Cu), 139 (73% Cu), 143 (68% Cu), 143 (75% Cu), 146 (69% Cu), 146 (72% Cu), 156 (57% Cu), 156 (61% Cu), 160 (87% Cu), 162 (78% Cu), 191 (78% S), 192 (66% S), 215 (90% S), 218 (82% S), 218 (78% S), 222 (81% S), 229 (84% S), 230 (79% S), 242 (71% S), 245 (65% S), 248 (68% S), 251 (84% S), 252 (70% S), 253 (82% S), 256 (86% S), 256 (66% S), 259 (91% S), 261 (65% S), 264 (76% S), 276 (83% S), 287 (92% S), 290 (87% S), 306 (93% S), 311 (92% S), 329 (82% S), 329 (85% S), 337 (82% S), 337 (85% S), 338 (89% S), 339 (85% S), 356 (92% S), 357 (94% S), 364 (79% S), 366 (77% S), 368 (78% S), 372 (77% S). In a polar crystal these are the transverse frequencies.", "Each element's frequency in cm⁻¹, if one of its atoms moved in every primitive cell, all in step, with the other atoms held, as a root mean square over sites and directions: Bi 82, Cu 151 and S 265. The root mean square of all the frequencies at Γ, with the three acoustic ones as zero, is 202 cm⁻¹."]}, "run_times": {"this_calculation": ["Our DFT code, LDA DFPT Γ-point phonons with their ground state, 2 runs (28 atoms): 4.4 min (90 k-points) and 32 min (320 k-points) on 16 vCPUs."]}}